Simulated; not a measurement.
{"formula": "Ba2La2NiW2O12", "space_group": "R-3m", "property": "band gap and magnetic moments under pressure", "method": {"name": "r²SCAN+U (U = 2.4 eV on Ni and 3 eV on W), from cells of slightly less and more volume with the shape and atoms relaxed, at 0 K", "program": "dft", "known_error": "In our tests of r²SCAN on nine mostly stiff crystals without moments, the gap's dE/d ln V was on average 1.0 eV from the measured one and its dE/dP 7 meV per GPa, though a soft crystal's error per GPa can be many times that, and those tests say nothing of a magnet's slopes."}, "notes": ["The slopes leave out spin–orbit coupling, which can change them.", "The remaining notes are on the crystal's structure and ground state.", "In our tests on oxides of divalent Mn or Ni, the gap in r²SCAN with a U was mostly too narrow, by up to 1.8 eV.", "r²SCAN+U can choose the wrong magnetic order, or give one to a crystal that really has none."], "caution": "Some of these results are doubtful; see the notes after them.", "values": {"gap_slope_with_pressure_meV_per_GPa": -9.8, "gap_slope_with_log_volume_eV": 1.21, "least_direct_gap_slope_with_log_volume_eV": 1.11, "log_moment_slope_with_log_volume": -0.04, "hydrostatic_bulk_modulus_GPa": 124}, "structure": {"cell": {"a": 5.651, "c": 27.442}, "sites": [["Ba", "6c", 0, 0, 0.1329], ["La", "6c", 0, 0, 0.2939], ["Ni", "3a", 0, 0, 0], ["W", "6c", 0, 0, 0.4188], ["O", "18h", 0.1554, 0.8446, 0.6282], ["O", "18h", 0.1677, 0.8323, 0.2157]], "relaxed_in": "r²SCAN+U (U = 2.4 eV on Ni and 3 eV on W)", "starting_structure": "a calculated one from the Materials Project"}, "ground_state": {"method": "r²SCAN+U", "program": "dft", "energy_above_hull_meV_per_atom": 20, "band_gap_eV": 3.21, "band_gap_with_spin_orbit_eV": 3.16, "magnetic_order": "ferromagnetic", "kind_of_order_is_decided_in_this_method": false}, "notes_on_the_results": {"notes": ["With 2% less and more volume (steps of 0.02 in ln V), and the shape and atoms relaxed, in the same magnetic order, the pressure changes by +2.61 and −2.33 GPa, which is a bulk modulus of 124 GPa. Each 1% of volume changes a by 0.27% and c by 0.47%.", "The r²SCAN+U gap changes by −26 meV when squeezed and by +23 meV when stretched, so dE/d ln V is 1.21 eV and dE/dP is −9.8 meV per GPa.", "The least direct gap changes by −23 meV when squeezed and by +22 meV when stretched, so its dE/d ln V is 1.11 eV and its dE/dP is −9.0 meV per GPa.", "The integral of the spin density's size, which is 0.11 μB per atom, changes by +0.08% when squeezed and by −0.08% when stretched, so d ln m/d ln V is −0.04. The net moment doesn't change.", "A small strain leads to a lower energy, so the structure may be unstable, and these results are for it with its symmetry kept.", "The remaining notes are on the crystal's structure and ground state.", "The magnetic order is undecided, since the lowest states are too close to rank with confidence."]}, "run_times": {"this_property": ["r²SCAN+U relaxation in a fixed cell, 5 runs (19 atoms, 196 k-points, spin-polarised): from 27 s (3 steps) to 69 s (7 steps) on 16 vCPUs (AMD EPYC), summing to 3.8 min.", "r²SCAN+U single point with band energies, 3 runs (19 atoms, 196 k-points, bands at 29 k-points, spin-polarised): 15 to 19 s each on 16 vCPUs (AMD EPYC), summing to 52 s.", "Together these used 75 vCPU-minutes."]}}